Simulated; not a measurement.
{"formula": "Cs2PbV2O7", "space_group": "R-3m", "property": "Bader charges", "method": {"name": "r²SCAN, with Bader's analysis of the density", "program": "our DFT code", "known_error": "In our tests on over 100 crystals, our DFT code's and VASP's mean charges of an element differed by 0.01 e in the median, and by about 0.3 e at most, in perchlorates, where our DFT code's match a calculation with all the electrons."}, "notes": ["Sites are numbered by element in the order of the structure's list, and are given only where an element's atoms differ by 0.05 e or more.", "A Bader charge is not an oxidation state: in a salt it's usually smaller, and in an alloy it also counts how the atoms share the space.", "Our own script averages the atoms' charges, and gives any maximum of the density on a bond between two like atoms of a non-metal or metalloid to those atoms.", "The values leave out spin–orbit coupling.", "The remaining notes are on the crystal's structure and ground state.", "In a chromate or an alkali metal's vanadate, the gap in r²SCAN can be too wide, as four were by 15 to 23% in our tests."], "structure": {"cell": {"a": 6.395, "c": 22.367}, "sites": [["Cs", "6c", 0, 0, 0.2544], ["Pb", "3a", 0, 0, 0], ["V", "6c", 0, 0, 0.4201], ["O", "3b", 0, 0, 0.5], ["O", "18h", 0.1439, 0.8561, 0.6046]], "relaxed_in": "r²SCAN", "starting_structure": "a calculated one from the Alexandria database"}, "values": {"mean_charges_e": {"Cs": 0.89, "Pb": 1.53, "V": 2.23, "O": -1.11}, "charges_of_unlike_sites_e": {"O1": -1.16, "O2": -1.1}, "mean_basin_volumes_Å3": {"Cs": 36.4, "Pb": 21.8, "V": 7.6, "O": 18.7}}, "ground_state": {"method": "r²SCAN", "program": "our DFT code", "energy_above_hull_meV_per_atom": 27, "magnetic_order": "none"}, "notes_on_the_results": {"notes": ["The basins leave out 9% of the cell, where the density is under 0.001 electrons per bohr³."]}, "run_times": {"this_property": ["Our DFT code, r²SCAN single point with Bader charges (12 atoms, 196 k-points): 23 s on 4 vCPUs (Intel Xeon)."]}}